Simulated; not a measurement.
{"step": "MoO(OH)Cl2* → MoOCl2* + OH*", "face": "Mo(110)", "about": "Part of a network of reactions for the thermal atomic layer deposition of Mo on itself. The slab was cut from the crystal at rev-vdW-DF2's lattice (a = 3.149 Å), and is 6.7 Å thick, with its lowest 50% of atoms held. In rev-vdW-DF2's tests of this slab with Cl, CO and an adatom, a finer k-mesh than the energies' moved an energy of adsorption by up to 0.03 eV (1.5%), a wider cell (where the site was the same) by 0.02 eV (0.8%), and more held layers by 0.02 eV (0.9%), where the percentages are of those energies' mean size. ", "method": "Plane-wave PAW DFT in our DFT code. rev-vdW-DF2 made the structures and vibrations, from starts that learned potentials proposed, and r²SCAN+rVV10, optB88-vdW and RPBE are single points on those structures. optB88-vdW is close kin to rev-vdW-DF2, so their agreement shows little, and RPBE has no dispersion, so it binds large fragments too weakly. A star marks what is adsorbed. Each fragment is alone in its cell on a clean face, where a film that grows is crowded and rough. Energies are electronic, with no zero-point energy unless they say so. The slab is Mo64, with its lowest 32 atoms held, in a cell of 1.12 nm² by 25 Å, with a dipole correction. Its k-mesh is 2×2 shifted for structures and 3×3 for energies, which are extrapolated from a Gaussian smearing of 0.2 eV. Each energy had a search for lower electronic states. rev-vdW-DF2's also tested for a magnet, and the other methods have spin only where it found one. Wavenumbers are with the slab held still, so by the reduced mass the stretch of a bond to one of its atoms is too low, by up to about half where that atom is much the lighter. Reactants and products are each at their lowest found, and apart, from runs that aren't among those timed here. Atoms count as bonded within 1.22 times the sum of their covalent radii plus 0.1 Å, and hollows of different stacking aren't told apart.", "search": "The learned potential PET-MAD began 18 scans and 40 guesses with the bonds half made, and refined the lowest, which it also tried at 24 other places. Another learned potential climbed from 32 copies of the lowest tops. DFT tried 3 of the lowest paths, and a lower one may exist. Moves between sites and conformers are taken to be faster than the step. One calculator jumped between all these structures, which is the likely cause of any warning on its trajectory's energy.", "known_errors": ["Against 15 barriers of small molecules on Ru, Rh, Ir and NiAl, derived from measurements (three are those of functionals that match molecular beams, one of them RPBE), the mean absolute error was 0.41 eV (46% of the mean size) in rev-vdW-DF2, 0.50 (55%) in r²SCAN+rVV10, 0.35 (39%) in optB88-vdW and 0.16 (18%) in RPBE. On average rev-vdW-DF2 put the 7 from the gas 0.56 eV (77%) too low, the 5 splittings on the surface 0.29 eV (31%) too low and the 3 recombinations 0.28 eV (22%) too high. In rev-vdW-DF2, 29 differences between them of over 0.2 eV (0.87 on average) were 58% off, and 86% had the right sign. So rev-vdW-DF2 missed our pass mark (0.2 eV and 25%, with differences under 50% off and 85% right in sign). RPBE met it. Trends between faces are barely tested. No measured case had a halogen, a precursor or a large ligand, or was on Mo or a silicide.", "In all 26 whole reactions that were checked against tabulated enthalpies (of metal halides, carbonyls and RuO₄), all four methods put the way from the gaseous precursor to the film too far uphill, by a mean 1.6 to 1.9 eV a molecule (47% to 57% of the mean size). Their spread doesn't show this error, and how it's shared among the steps is unknown.", "A random 162 steps were searched again on PET-MAD alone, about three times as hard and from another seed. In rev-vdW-DF2 its top was over 0.1 eV lower (about 14% of a typical barrier) in 24, and that much higher in 11. Only 10 of the lower ones were converged saddles that lead to the products, and those were at most 0.5 eV lower.", "As a test of the program alone, VASP made r²SCAN+rVV10 single points on the same structures for 1099 steps of smaller fragments without spin. Its barriers differed from our DFT code's by a mean 0.004 eV (0.6% of their mean size), and by at most 0.03."], "outcome": "The top is a saddle that was converged on DFT's forces, with a negative curvature along its mode. DFT relaxations from its two sides gave the structures before and after it. Those could stop at 0.05 eV/Å, so either may be a shelf and no true minimum.", "top_above_the_reactants_eV": {"r²SCAN+rVV10": 0.59, "optB88-vdW": 0.46, "RPBE": 0.27}, "reaction_energy_eV": {"rev-vdW-DF2": -0.25, "r²SCAN+rVV10": -0.21, "optB88-vdW": -0.29, "RPBE": -0.45, "range": "0.24 eV, 80% of their mean size (0.08 eV without RPBE)", "signs": "agree"}, "rates": {"about": "By transition-state theory, at kT/h over the highest in free energy of the top and the two sides, with no tunnelling, diffusion or count of equivalent paths. Where two fragments meet, a constant is per site, and is to be multiplied by both coverages. The adsorbate's atoms vibrate harmonically on a rigid slab, with imaginary modes and those under 50 cm⁻¹ raised to that, which understates the entropy of what is loosely bound.", "°C": [200, 300, 400], "forward": {"rev-vdW-DF2_zero_point_change_to_the_top_eV": -0.02, "rev-vdW-DF2_prefactor_over_the_top_at_300_°C_per_s": "1.0e+13", "log10_rate_constant_per_s": {"rev-vdW-DF2": [8.1, 9.0, 9.6], "r²SCAN+rVV10": [7.0, 8.0, 8.8], "optB88-vdW": [8.3, 9.1, 9.7], "RPBE": [10.4, 10.8, 11.2], "range": [3.4, 2.8, 2.4], "range_without_RPBE": [1.3, 1.1, 0.9]}}, "backward": {"rev-vdW-DF2_zero_point_change_to_the_top_eV": -0.02, "rev-vdW-DF2_prefactor_over_the_top_at_300_°C_per_s": "4.9e+12", "log10_rate_constant_per_s": {"rev-vdW-DF2": [5.1, 6.5, 7.4], "r²SCAN+rVV10": [4.4, 5.9, 6.9], "optB88-vdW": [4.9, 6.3, 7.2], "RPBE": [5.2, 6.5, 7.5], "range": [0.8, 0.6, 0.6], "range_without_RPBE": [0.7, 0.6, 0.5]}}}, "in_rev-vdW-DF2": {"apart": {"MoO(OH)Cl2*": "Mo to 4 Mo; Cl to 3 Mo; Cl to 2 Mo; O to 2 Mo; O to 3 Mo", "MoOCl2*": "Mo to 4 Mo; Cl to 1 Mo (×2); O to 3 Mo", "OH*": "O to 3 Mo"}, "along_the_path": {"before": {"eV_against_the_top_on_the_structures_mesh": -0.36, "parting_Mo1–O4_Å": 2.21, "bonded": "Mo to 4 Mo; Cl to 1 Mo; Cl to 2 Mo; O to 2 Mo; O to 3 Mo"}, "top": {"eV_against_the_top_on_the_structures_mesh": 0.0, "parting_Mo1–O4_Å": 3.12, "bonded": "Mo to 4 Mo; Cl to 1 Mo; Cl to 2 Mo; O to 2 Mo (×2)"}, "after": {"eV_against_the_top_on_the_structures_mesh": -1.06, "parting_Mo1–O4_Å": 3.43, "bonded": "Mo to 4 Mo; Cl to 1 Mo; Cl to 3 Mo; O to 3 Mo (×2)"}}, "at_the_top": {"bonds_to_the_slab_Å": {"Mo1–Mo(s)": [2.43, 2.64, 2.74, 3.14], "Cl2–Mo(s)": [2.56], "Cl3–Mo(s)": [2.59, 2.69], "O4–Mo(s)": [2.1, 2.19], "O6–Mo(s)": [2.04, 2.16]}, "own_bonds_Å": {"Mo1–Cl2": 2.38, "Mo1–Cl3": 2.54, "O4–H5": 0.98, "Mo1–O6": 1.97}, "bader_charge_e": -1.95, "bader_charges_e": {"Mo1": 0.89, "Cl2": -0.57, "Cl3": -0.59, "O4": -1.15, "H5": 0.54, "O6": -1.06}, "work_function_eV": {"clean": 4.84, "with_it": 4.54}, "d_band_centre_of_the_bonded_atoms_when_clean_eV": -0.21, "largest_move_of_a_slab_atom_Å": 0.16, "wavenumbers_cm-1": "10 69 79 87 93 154 165 191 214 270 292 309 406 424 517 537 642 3530", "structure_Å": "Mo1 0.00 0.00 1.96; Cl2 -1.75 1.45 2.65; Cl3 -0.02 -2.52 2.30; O4 1.06 2.92 1.72; H5 1.85 3.17 2.25; O6 1.95 0.07 1.69; Mo(s) -1.51 1.34 0.10; Mo(s) -0.65 -1.28 0.00; Mo(s) 1.28 1.42 0.14; Mo(s) 2.25 -1.18 0.10; Mo(s) 0.41 -3.80 0.09; Mo(s) 0.32 3.98 0.07"}}, "notes": ["Past the top further bonds part, to give MoOCl* + OH* + Cl*, so the path doesn't end at the equation's products, and any backward rate follows only from detailed balance."], "doubts": ["Some of these results are doubtful; see the notes after them."], "notes_on_the_results": {"doubts": ["On a rigid slab the saddle has no imaginary mode, so its lowest one is left out of the rates."]}, "run_times": ["a search for a fragment's poses with the learned potential PET-MAD (70 atoms): 189 s on 16 vCPUs (AMD EPYC).", "a search for a step's saddles with the learned potential PET-MAD (70 atoms): 906 s on 16 vCPUs (AMD EPYC).", "rev-vdW-DF2 search for a saddle and its ends in our DFT code, with the learned potential PET-MAD choosing the steps, 2 runs (70 atoms): 167 to 931 s each on 16 vCPUs (AMD EPYC).", "rev-vdW-DF2 relaxation of a slab in our DFT code (64 atoms): 29 s on 16 vCPUs (AMD EPYC).", "rev-vdW-DF2 single point on a slab in our DFT code, with a search for lower electronic states, 3 runs (64 to 70 atoms): 20 to 281 s each on 16 vCPUs (AMD EPYC).", "r²SCAN+rVV10 single point on a slab in our DFT code, with a search for lower electronic states, 2 runs (64 to 70 atoms): 120 to 166 s each on 16 vCPUs (AMD EPYC).", "optB88-vdW single point on a slab in our DFT code, with a search for lower electronic states, 2 runs (64 to 70 atoms): 41 to 47 s each on 16 vCPUs (AMD EPYC).", "RPBE single point on a slab in our DFT code, with a search for lower electronic states, 2 runs (64 to 70 atoms): 34 to 45 s each on 16 vCPUs (AMD EPYC).", "searches for saddles and their ends with a learned potential, and not DFT (70 atoms): 20 s on one shared H100.", "rev-vdW-DF2 force constants of an adsorbate by finite differences in our DFT code (70 atoms): 442 s on 16 vCPUs (AMD EPYC)."]}